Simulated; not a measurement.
{"formula": "Ba2Sr2As2O", "space_group": "I4/mmm", "property": "orbital make-up of the electronic states", "method": {"name": "r²SCAN+rVV10, with Löwdin's projections of the states", "program": "our DFT code", "known_error": "In our tests on 61 crystals, our DFT code and VASP agreed within 0.05 eV on a centre and 1 point on a share nine times in ten, but another choice of orbitals often changes a share by 10 to 60% of itself, and typically moves a centre by 0.1 eV, or by 0.3 for an early metal's d and 0.7 for a metal's p."}, "notes": ["Our DFT code projects the states on free atoms' orbitals, made orthogonal by Löwdin's method, and our own script averages over energy, so counts and shares are approximate.", "A shell's centre is the mean energy of the middle 80% of its filled states, over all its element's atoms, and its marks are the means around their 10% and 90% points. Its count includes its share of the bonds, so a formally empty shell has one too.", "What a shell has below the lowest energy that is counted, as in the 2s bands of N, O and F, is left out, so its count can be short.", "Energies are from the valence-band top, and states are counted down to −12 eV, or −17 for Ba 5p and As 4s. A shell may have gaps between its marks, so its centre is a mean and needn't be a level. Weight in a distant band can pull a mark far out, and the centre too.", "The shares of the highest filled and the lowest empty state are means over any states that are degenerate with them. Those within 0.3 eV can differ, since a flatter band nearby can outweigh that state.", "The rest of the states lies in shells that aren't named, such as most elements' outer s, or in no orbital, as between the atoms. Most metals' empty p shells aren't projected on, so their neighbours' counts and shares take in part of that weight.", "The empty d shells of Ba and Sr are projected on for the shares, and not for the counts.", "The d shells of Ba and Sr are wide enough to take in part of the neighbours' states, so their weight in the filled states can be too high.", "These states are calculated without spin–orbit coupling, which would split Ba 5p."], "caution": "The crystal's structure or ground state is in some doubt; see the notes after the results.", "values": {"filled_shells": {"Ba 5p": {"electrons_per_atom": 6.0, "centre_eV": -13.27, "lower_mark_eV": -13.5, "upper_mark_eV": -13.1}, "As 4s": {"electrons_per_atom": 1.8, "centre_eV": -9.01, "lower_mark_eV": -9.2, "upper_mark_eV": -8.9}, "As 4p": {"electrons_per_atom": 4.9, "centre_eV": -1.0, "lower_mark_eV": -1.7, "upper_mark_eV": -0.5}, "O 2p": {"electrons_per_atom": 5.4, "centre_eV": -3.02, "lower_mark_eV": -3.6, "upper_mark_eV": -2.3}}, "shares_within_0.3_eV_of_the_valence_band_top_percent": {"As 4p": 82, "Ba 5d": 9, "Sr 4d": 2, "O 2p": 2, "the rest": 5}, "shares_within_0.3_eV_of_the_conduction_band_bottom_percent": {"Ba 5d": 79, "Sr 4d": 11, "As 4p": 6, "the rest": 3}, "shares_of_the_highest_filled_state_percent": {"As 4p": 95, "O 2p": 1, "the rest": 4}, "shares_of_the_lowest_empty_state_percent": {"Ba 5d": 83, "Sr 4d": 14, "the rest": 3}}, "structure": {"cell": {"a": 4.904, "c": 17.041}, "sites": [["Ba", "4e", 0, 0, 0.1717], ["Sr", "4c", 0, 0.5, 0], ["As", "4e", 0, 0, 0.3691], ["O", "2a", 0, 0, 0]], "relaxed_in": "r²SCAN+rVV10", "starting_structure": "a calculated one, made by putting other elements into a structure from the Materials Project or the Crystallography Open Database and relaxing it with the learned potential PET-OMat"}, "ground_state": {"method": "r²SCAN+rVV10", "program": "our DFT code", "energy_above_hull_meV_per_atom": 0, "magnetic_order": "none"}, "notes_on_the_results": {"notes": ["The highest energy at which Ba 5p holds most of the states is −13.09 eV, and the next band begins 3.65 eV above that.", "The remaining notes are on the crystal's structure and ground state.", "At its size, the gap in r²SCAN+rVV10 is typically 20 to 40% too narrow, by our tests, and can be under half the real one."]}, "run_times": {"this_property": ["Our DFT code, r²SCAN+rVV10 single point with density of states, 2 runs (7 atoms, 6×6×6 k-mesh, 12×12×12 k-mesh for the density of states): 15 to 24 s each on 16 vCPUs (AMD EPYC).", "Of these, the runs added for the analysis of the shells (methods run: r²SCAN+rVV10) used 4.0 vCPU-minutes.", "Of these, the runs added for the analysis of the band edges (methods run: r²SCAN+rVV10) used 6.4 vCPU-minutes.", "A calculation may also rest on runs that weren't added for it."]}}